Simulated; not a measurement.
{"formula": "TiCuAgZn", "space_group": "F-43m", "property": "optical response and colour of a metal", "method": {"name": "r²SCAN", "program": "dft", "known_error": "In our tests on 21 metals, its reflectance near 633 nm missed the measured one by 4 percentage points in the median, but by 19 to 28 in copper, TiN and AuAl₂, and in an earlier test by 38 in VN."}, "notes": ["The spectrum is that of independent particles, without local fields or spin–orbit coupling. The free electrons' damping isn't calculated, but taken as 0.1 eV. The transitions between bands are smeared by 0.1 eV, and their lifetimes, which would smooth peaks and dips, are left out.", "A reflectance is a flat surface's at normal incidence, and the colour is that of its mirror reflection in daylight. They and ε are means over polarisations. The film is free-standing and has that mean ε, and the sunlight is AM1.5G. The sphere is far smaller than the wavelength, and a value for a range is a mean over photon energy. The dip is the lowest clear local minimum from 390 to 750 nm, and its place is only rough.", "r²SCAN puts the filled d bands of Cu and Ag too high, so any transitions from them begin too low, in a true metal by some tenths of an eV.", "The lowest plasmon is taken as the first energy at which ε₁ rises through zero with an ε₂ under 2, or under 5 if that zero is sharp. The strongest peak of energy loss can lie far higher. Over 8 eV ε₁ often grazes zero, so the plasmon can be many eV wide, and another zero could have counted. Its energy hasn't been tested against measurement."], "structure": {"cell": {"a": 6.164}, "sites": [["Ti", "4a", 0, 0, 0], ["Cu", "4c", 0.25, 0.25, 0.25], ["Ag", "4d", 0.75, 0.75, 0.75], ["Zn", "4b", 0.5, 0.5, 0.5]], "relaxed_in": "r²SCAN", "starting_structure": "a calculated one from the Open Quantum Materials Database"}, "values": {"unscreened_plasma_energy_of_free_electrons_eV": 4.07, "lowest_plasmon_eV": 12.86, "interband_onset_eV": null, "reflectance_percent": {"450 nm": 40, "550 nm": 40, "633 nm": 50, "650 nm": 49}, "permittivity_at_633_nm": {"ε1": -0.55, "ε2": 15}, "dip_in_reflectance": {"wavelength_nm": 410, "reflectance_percent": 35}, "interband_ε2": {"0.5 eV": 23, "0.75 eV": 37, "1 eV": 36, "1.25 eV": 27, "1.5 eV": 17, "2 eV": 13, "3 eV": 9.4, "5 eV": 7.4}, "plasmonic_quality_−ε1/ε2_at_633_nm": 0.04, "colour_CIELAB": {"L*": 70, "a*": 7, "b*": 3, "C*": 8}, "sunlight_absorbed_by_an_opaque_piece_percent": 48, "daylight_through_a_10_nm_film_percent": 37, "absorption_of_a_small_sphere_in_water_um2_per_um3": {"400 to 700 nm": 16, "700 to 1350 nm": 6.9}, "mean_interband_ε2_from_800_to_2500_nm": 29}, "ground_state": {"method": "r²SCAN", "program": "dft", "energy_above_hull_meV_per_atom": 122, "magnetic_order": "none"}, "notes_on_the_results": {"notes": ["The mean ε₁ first rises through zero at 0.64 eV, but with an ε₂ of 35 that is too damped to count as a plasmon. The lowest zero that is sharp, or has little loss, is the plasmon at 12.86 eV.", "Up to 8 eV, the mean ε₂ of the transitions between bands has local peaks of 40 at 0.9 eV, 16 at 3.7 eV and 12 at 5.6 eV. It is already over 1 at 0.3 eV, the lowest energy that is looked at, so no onset is given. A clear window, in which it stays under 1 just above the plasmon, is looked for only where the plasmon lies under 5 eV.", "Between 0.5 and 5 eV, a small sphere of it in water absorbs with its most prominent peak at 4.96 eV, where its cross-section for each volume is 69 μm² per μm³ and ε is −2.5 + 7.6i. The sphere's plasmon needs ε₁ near −3.5 and a small ε₂."]}, "run_times": {"this_property": ["r²SCAN single point with independent-particle optics (4 atoms, 1,024 k-points, 56 bands, k·p interpolation between the k-points): 38 s on 4 vCPUs (Intel Xeon)."]}}